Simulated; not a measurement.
{"material": "amorphous SiO₂/largely crystalline HfO₂ with an oxide layer of 50% Be and 50% Y", "family": "dipole layers between amorphous silica and largely crystalline hafnia", "design": {"dopant": "Be", "codopant": "Y", "share": 50}, "added_cations_1e14_per_cm2": {"Be": 3.63, "Y": 3.63}, "method": "Learned potentials made this structure. NEP89 quenched the two films, and PET-MAD relaxed them, and then, with every mass set to 25 u, melted the middle of the stack at 5000 K, held it at 3200 K for 4.5 ps, cooled it to 1400 K in 9 ps and then to 100 K, and relaxed it. r²SCAN at 500 eV (PAW, Γ point, dipole correction) then relaxed it for up to 12 steps, towards 0.12 eV/Å. Atoms tagged 0 stayed where the potentials put them, and those tagged 2 moved as one body. The undoped stacks' and crystalline oxides' values were calculated beforehand in the DFT code, with the same PAW files. A threshold shift is the vacuum step of a blank, which is the same stack with a layer of HfO₂, less this stack's.", "check_against_measurements": "This method missed its check: for six elements, differences between mean shifts were 0.32 V off, where 0.25 was allowed and predicting no change gives 0.44. That supports a large change's direction, and not its size. The other quantities are unchecked. No measured shift was compared for Be. Measured with Y alone, in other stacks: −0.14 V for 0.1 nm of its oxide, and −0.22 V for 0.7 nm (Zheng et al., IEEE Transactions on Electron Devices, 2022).", "limits": "There is no silicon channel, gate metal or fixed charge, and the layer was put at the interface by hand. The potentials have no explicit long-range electrostatics. PET-MAD's energies favour large dipoles more than r²SCAN's do, so it probably exaggerates differences between layers. The slab's free faces can set its gap. The melt's height is fixed by an assumed volume for each oxide, which the added thickness mostly repeats.", "note": "This is one small glass. Its step scatters from glass to glass by 0.6 to 1.2 V, depending on the layer, so only the mean of many is a prediction. A state's shares are as the DFT code divides it among the atoms, and another division would give other shares.", "zero_of_the_shifts": "The blank only adds HfO₂ to HfO₂, which should shift nothing, yet its vacuum step lies 0.26 ± 0.05 V from that of the stack with no layer, for an unknown cause. So the zero of these shifts is unsure by about that much, and those from the blank were mostly more negative than the measured ones. This layer's mean shift is negative from the blank and positive from the stack with no layer, so the calculation doesn't show which way it moves a threshold.", "threshold_shift_of_all_cells_V": {"mean": -0.148, "standard_error": 0.07, "cells": 128, "mean_from_the_stack_with_no_layer": 0.117}, "r2SCAN": {"vacuum_step_hafnia_less_silica_eV": -1.438, "slab_gap_eV": 3.977, "highest_filled_state_shares": {"Si": 0.0, "O": 0.95, "Hf": 0.05, "Y": 0.0, "Be": 0.0}, "lowest_empty_state_shares": {"Si": 0.0, "O": 0.41, "Hf": 0.58, "Y": 0.0, "Be": 0.0}, "threshold_shift_V": -0.07, "largest_force_left_eV_per_angstrom": 1.191, "dopants": {"Be": {"effective_coordination_number": 3.16, "oxygen_bond_angstrom": 1.582, "share_of_its_oxygens_on_Si": 0.58, "share_of_its_oxygens_on_Hf": 0.25}, "Y": {"effective_coordination_number": 5.2, "oxygen_bond_angstrom": 2.264, "share_of_its_oxygens_on_Si": 0.55, "share_of_its_oxygens_on_Hf": 0.45}}, "Si_O_Si_bridges": 39, "oxygens_on_one_Si": 18, "O_O_bonds": 0}, "structure_from_the_learned_potentials": {"cell_angstrom": [10.5, 10.5, 29.0], "elements": "Si O O O O O O Si O Si O O Si O Si Si O O O O O O O Si O Si Si Si O Si O O Si O Si O O O Si Si O O O O O O Si Si O O O O O O Si Si O O O O O Si Si O O O O Si O Si O Si O Hf Hf O Hf Hf Hf O O Hf Hf O O Hf Hf O Hf O O O O O O O Hf O Hf Hf O O O Hf O O O O O O Hf O O Hf O O O Hf O O O Hf O O O Hf O Hf O O O O O O O Hf Hf O Hf Hf O O O O Y Be Y O O Be O O O Be Y Be O O O O Y O", "tags": "000101010101000101100110101010011100000101101001111000110010110010111110122221212221221211212122211112212211221111111222222112211121212112212111111111111111111111", "positions_angstrom": [[4.192, 7.309, 6.531], [10.113, 2.678, 7.207], [5.676, 0.878, 5.409], [3.018, 7.29, 17.249], [7.445, 2.252, 6.915], [4.147, 6.186, 9.963], [2.158, 2.069, 6.686], [5.493, 9.352, 11.87], [2.629, 6.923, 6.304], [2.452, 5.964, 16.512], [1.363, 6.406, 8.632], [3.454, 6.94, 13.284], [7.486, 5.762, 8.866], [6.693, 7.176, 8.752], [5.198, 10.013, 6.228], [9.296, 0.219, 9.698], [8.448, 8.192, 6.665], [7.922, 5.11, 10.256], [0.266, 5.271, 13.712], [10.499, 6.681, 6.264], [5.989, 3.708, 5.541], [4.289, 2.55, 11.476], [2.378, 7.835, 10.985], [3.377, 1.341, 7.481], [0.608, 0.714, 13.357], [1.363, 6.176, 7.004], [0.7, 9.901, 14.276], [5.959, 2.256, 6.291], [3.976, 9.358, 12.477], [1.162, 3.162, 7.367], [6.44, 9.789, 7.249], [8.856, 6.172, 15.434], [2.514, 6.433, 10.149], [9.545, 0.022, 11.244], [8.837, 1.728, 7.512], [5.156, 6.067, 6.172], [8.263, 9.516, 9.068], [6.666, 4.734, 7.911], [5.213, 7.354, 9.369], [10.304, 5.573, 15.19], [4.788, 8.552, 5.625], [5.206, 1.941, 13.559], [1.195, 1.75, 11.18], [4.737, 2.256, 7.391], [5.899, 0.362, 11.434], [1.644, 3.34, 8.923], [6.424, 5.077, 6.317], [5.744, 1.896, 11.888], [6.98, 2.797, 11.569], [0.338, 0.554, 9.048], [10.394, 4.045, 15.962], [8.926, 6.031, 8.182], [8.643, 1.626, 9.119], [3.774, 10.405, 6.897], [3.913, 3.016, 13.013], [8.933, 3.161, 15.702], [4.245, 7.67, 8.129], [7.83, 5.786, 5.817], [5.431, 8.44, 10.524], [1.404, 4.589, 6.681], [9.68, 9.341, 14.505], [2.798, 8.228, 12.545], [8.938, 6.659, 6.671], [8.978, 0.225, 6.899], [1.541, 8.784, 13.374], [2.813, 1.052, 8.979], [1.704, 5.314, 10.93], [1.467, 1.619, 9.632], [2.523, 2.86, 13.682], [4.265, 5.801, 14.084], [4.523, 4.512, 13.172], [8.029, 9.513, 7.457], [7.556, 3.982, 15.846], [9.502, 1.535, 23.164], [4.254, 9.368, 22.063], [0.755, 7.929, 23.588], [6.003, 1.533, 23.165], [2.652, 5.706, 19.541], [9.502, 6.784, 23.163], [4.124, 1.8, 19.371], [2.504, 8.252, 21.771], [7.752, 9.371, 22.066], [2.503, 6.781, 23.16], [4.275, 6.941, 19.589], [0.75, 5.489, 23.53], [0.753, 4.118, 22.062], [9.75, 6.058, 19.442], [7.748, 5.491, 23.537], [9.532, 0.258, 19.51], [0.804, 9.669, 19.68], [7.754, 2.683, 23.59], [0.454, 1.731, 19.407], [6.003, 3.004, 21.775], [6.071, 7.2, 17.841], [7.754, 7.933, 23.591], [4.252, 7.93, 23.589], [7.752, 4.121, 22.065], [2.303, 4.727, 17.63], [4.49, 8.609, 18.318], [6.921, 5.887, 16.13], [5.588, 4.834, 17.474], [2.503, 3.001, 21.77], [4.251, 2.68, 23.589], [7.713, 9.286, 14.55], [7.748, 0.242, 23.539], [9.491, 0.282, 21.579], [1.44, 10.122, 15.716], [4.014, 9.594, 19.958], [0.755, 2.68, 23.588], [2.498, 0.277, 21.578], [2.528, 0.601, 19.371], [9.487, 4.562, 18.299], [7.146, 3.958, 19.912], [6.127, 2.214, 19.757], [9.004, 10.029, 17.657], [7.778, 6.619, 19.562], [6.077, 2.223, 17.729], [0.754, 9.368, 22.062], [9.502, 8.256, 21.775], [5.998, 0.281, 21.579], [0.75, 0.239, 23.532], [4.253, 4.119, 22.062], [2.5, 5.527, 21.577], [4.069, 1.202, 15.885], [2.108, 1.864, 17.499], [6.003, 6.782, 23.164], [5.997, 5.53, 21.577], [5.953, 5.625, 19.32], [0.962, 4.36, 19.888], [7.412, 8.133, 16.028], [4.253, 0.239, 23.534], [9.557, 7.471, 17.961], [6.004, 8.254, 21.775], [2.923, 9.916, 17.726], [9.491, 5.531, 21.578], [7.758, 8.328, 18.254], [0.471, 3.26, 18.108], [9.503, 3.006, 21.775], [2.503, 1.532, 23.162], [7.41, 0.867, 17.239], [4.253, 5.488, 23.533], [6.745, 0.451, 15.287], [8.085, 9.304, 20.0], [7.82, 1.323, 19.325], [4.09, 2.983, 17.292], [8.071, 3.738, 11.187], [0.404, 3.143, 13.191], [6.572, 8.865, 12.968], [6.178, 9.803, 17.96], [0.274, 0.656, 11.885], [1.139, 6.954, 19.276], [5.671, 6.277, 14.688], [0.968, 6.466, 16.037], [5.268, 1.12, 14.946], [0.924, 8.517, 17.55], [2.658, 0.559, 16.457], [9.152, 2.504, 14.283], [9.596, 3.606, 11.4], [3.346, 5.304, 15.362], [9.118, 2.132, 16.983], [10.387, 4.867, 9.987], [4.297, 4.338, 19.922]]}, "structure_after_r2SCAN": {"cell_angstrom": [10.5, 10.5, 29.0], "elements": "Si O O O O O O Si O Si O O Si O Si Si O O O O O O O Si O Si Si Si O Si O O Si O Si O O O Si Si O O O O O O Si Si O O O O O O Si Si O O O O O Si Si O O O O Si O Si O Si O Hf Hf O Hf Hf Hf O O Hf Hf O O Hf Hf O Hf O O O O O O O Hf O Hf Hf O O O Hf O O O O O O Hf O O Hf O O O Hf O O O Hf O O O Hf O Hf O O O O O O O Hf Hf O Hf Hf O O O O Y Be Y O O Be O O O Be Y Be O O O O Y O", "tags": "000101010101000101100110101010011100000101101001111000110010110010111110122221212221221211212122211112212211221111111222222112211121212112212111111111111111111111", "positions_angstrom": [[4.192, 7.309, 6.531], [10.113, 2.678, 7.207], [5.676, 0.878, 5.409], [2.535, 7.628, 16.89], [7.445, 2.252, 6.915], [4.155, 6.211, 9.977], [2.158, 2.069, 6.686], [5.316, 9.524, 11.698], [2.629, 6.923, 6.304], [2.082, 6.278, 16.121], [1.363, 6.406, 8.632], [3.148, 7.102, 13.228], [7.486, 5.762, 8.866], [6.693, 7.176, 8.752], [5.198, 10.013, 6.228], [9.32, 0.224, 9.65], [8.448, 8.192, 6.665], [7.783, 5.201, 10.321], [-0.153, 5.574, 12.977], [10.499, 6.681, 6.264], [5.989, 3.708, 5.541], [4.062, 2.82, 11.222], [2.228, 7.824, 10.829], [3.377, 1.341, 7.481], [0.452, 0.866, 13.234], [1.363, 6.176, 7.004], [0.504, 10.012, 14.066], [5.959, 2.256, 6.291], [3.806, 9.432, 12.306], [1.162, 3.162, 7.367], [6.44, 9.789, 7.249], [8.584, 6.521, 14.822], [2.488, 6.382, 10.022], [9.552, -0.027, 11.196], [8.837, 1.728, 7.512], [5.156, 6.067, 6.172], [8.263, 9.516, 9.068], [6.666, 4.734, 7.911], [5.213, 7.354, 9.369], [9.991, 5.855, 14.546], [4.788, 8.552, 5.625], [4.912, 2.149, 13.3], [1.152, 1.815, 11.133], [4.737, 2.256, 7.391], [5.564, 0.538, 11.195], [1.644, 3.34, 8.923], [6.424, 5.077, 6.317], [5.48, 2.08, 11.641], [6.791, 2.881, 11.374], [0.352, 0.585, 9.037], [10.079, 4.314, 15.209], [8.926, 6.031, 8.182], [8.643, 1.626, 9.119], [3.774, 10.405, 6.897], [3.663, 3.268, 12.75], [8.651, 3.373, 15.302], [4.245, 7.67, 8.129], [7.83, 5.786, 5.817], [5.393, 8.508, 10.455], [1.404, 4.589, 6.681], [9.507, 9.443, 14.336], [2.608, 8.333, 12.333], [8.938, 6.659, 6.671], [8.978, 0.225, 6.899], [1.326, 8.963, 13.085], [2.813, 1.052, 8.979], [1.824, 5.261, 10.914], [1.475, 1.72, 9.581], [2.309, 3.145, 13.515], [4.064, 5.991, 13.918], [4.333, 4.721, 12.997], [8.029, 9.513, 7.457], [7.308, 4.256, 15.334], [9.079, 2.008, 22.819], [3.831, 9.842, 21.718], [0.332, 8.402, 23.242], [5.58, 2.006, 22.82], [2.216, 6.104, 19.2], [9.079, 7.258, 22.818], [3.69, 2.259, 18.979], [2.081, 8.725, 21.426], [7.329, 9.844, 21.721], [2.08, 7.254, 22.815], [3.788, 7.37, 19.27], [0.326, 5.962, 23.185], [0.33, 4.591, 21.716], [9.378, 6.42, 19.044], [7.325, 5.964, 23.192], [9.107, 0.728, 19.169], [0.373, 10.11, 19.357], [7.331, 3.156, 23.245], [0.102, 2.162, 19.107], [5.58, 3.477, 21.43], [5.604, 7.731, 17.641], [7.331, 8.406, 23.246], [3.829, 8.403, 23.244], [7.328, 4.594, 21.719], [1.842, 5.095, 17.287], [4.061, 9.036, 18.046], [6.785, 6.141, 15.791], [5.439, 5.277, 17.144], [2.08, 3.474, 21.424], [3.828, 3.153, 23.244], [7.541, 9.594, 14.38], [7.325, 0.715, 23.194], [9.068, 0.755, 21.234], [1.228, 10.288, 15.48], [3.627, 10.065, 19.653], [0.332, 3.153, 23.243], [2.075, 0.75, 21.233], [2.123, 1.06, 19.077], [9.238, 5.093, 17.674], [6.778, 4.428, 19.577], [5.692, 2.73, 19.401], [8.57, 10.479, 17.308], [7.41, 7.01, 19.184], [5.66, 2.689, 17.362], [0.33, 9.841, 21.717], [9.078, 8.729, 21.43], [5.575, 0.754, 21.234], [0.326, 0.712, 23.187], [3.83, 4.592, 21.717], [2.076, 6.0, 21.232], [3.739, 1.47, 15.608], [1.689, 2.275, 17.074], [5.58, 7.255, 22.818], [5.574, 6.003, 21.232], [5.548, 6.102, 18.985], [0.478, 4.807, 19.547], [7.116, 8.371, 15.784], [3.83, 0.712, 23.189], [9.188, 7.895, 17.623], [5.581, 8.728, 21.43], [2.53, 10.34, 17.477], [9.067, 6.004, 21.233], [7.367, 8.737, 17.958], [0.089, 3.608, 17.734], [9.079, 3.479, 21.43], [2.08, 2.005, 22.817], [6.945, 1.256, 16.955], [3.829, 5.961, 23.188], [6.4, 0.704, 15.022], [7.686, 9.764, 19.658], [7.379, 1.789, 19.005], [3.67, 3.365, 16.827], [7.95, 3.749, 11.03], [0.165, 3.066, 13.055], [6.434, 9.182, 12.82], [5.773, 10.262, 17.639], [0.27, 0.686, 11.743], [0.726, 7.379, 18.993], [5.479, 6.542, 14.421], [0.717, 6.652, 15.338], [4.943, 1.328, 14.667], [0.542, 8.953, 17.344], [2.325, 0.858, 16.16], [8.84, 2.393, 14.084], [9.462, 3.645, 11.324], [3.197, 5.49, 15.243], [8.902, 2.606, 16.75], [10.143, 5.5, 10.847], [3.914, 4.778, 19.549]]}, "run_times": ["melt and quench of 2 cells with the learned potential PET-MAD, 64 runs (162 atoms): 2,547 to 5,842 s each on 4 vCPUs (AMD EPYC, Intel Xeon).", "r²SCAN relaxation, 128 runs (162 atoms): 96 to 943 s each on 16 vCPUs (AMD EPYC, Intel Xeon).", "HSE06 single point, 4 runs (162 atoms): 410 to 901 s each on 16 vCPUs (AMD EPYC, Intel Xeon)."]}